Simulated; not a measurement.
{"formula": "La4AlSi3", "space_group": "Pmm2", "property": "orbital make-up of the electronic states", "method": {"name": "r²SCAN, with Löwdin's projections of the states", "program": "our DFT code", "known_error": "In our tests on 61 crystals, our DFT code and VASP agreed within 0.05 eV on a centre and 1 point on a share nine times in ten, but another choice of orbitals often changes a share by 10 to 60% of itself, and typically moves a centre by 0.1 eV, or by 0.3 for an early metal's d and 0.7 for a metal's p."}, "notes": ["Our DFT code projects the states on free atoms' orbitals, made orthogonal by Löwdin's method, and our own script averages over energy, so counts and shares are approximate.", "A shell's centre is the mean energy of the middle 80% of its filled states, over all its element's atoms, and its marks are the means around their 10% and 90% points. Its count includes its share of the bonds, so a formally empty shell has one too.", "Energies are from the Fermi level, and states are counted down to −12 eV, or −17 for La 5d, Al 3p and Si 3p. A shell may have gaps between its marks, so its centre is a mean and needn't be a level. Weight in a distant band can pull a mark far out, and the centre too.", "Densities of states are of both spins, and are converged to about 5%, except beside narrow peaks and in dips. Those at the Fermi level are averaged over about 0.1 eV, so beside a steep edge they take in its tail.", "The rest of the states lies in shells that aren't named, such as most elements' outer s, or in no orbital, as between the atoms. Most metals' empty p shells aren't projected on, so their neighbours' counts and shares take in part of that weight.", "The d shell of La is wide enough to take in part of the neighbours' states, so its weight in the filled states and at the Fermi level can be too high.", "The f shell of La is empty in the free atom, so its count is mixed in from other states, and its weight in the filled states and at the Fermi level depends much on the projection.", "The remaining notes are on the crystal's structure and ground state.", "r²SCAN can give a metal moments that are too large, or that the real one lacks, and can choose the wrong order."], "structure": {"cell": {"a": 4.084, "b": 4.577, "c": 11.503}, "sites": [["La", "1a", 0, 0, 0], ["La", "1b", 0, 0.5, 0.4922], ["La", "1c", 0.5, 0, 0.2798], ["La", "1d", 0.5, 0.5, 0.784], ["Al", "1a", 0, 0, 0.701], ["Si", "1b", 0, 0.5, 0.2043], ["Si", "1c", 0.5, 0, 0.5684], ["Si", "1d", 0.5, 0.5, 0.0756]], "relaxed_in": "r²SCAN", "starting_structure": "a calculated one from the Alexandria database"}, "values": {"filled_shells": {"La 5d": {"electrons_per_atom": 2.2, "centre_eV": -1.69, "lower_mark_eV": -5.8, "upper_mark_eV": -0.3}, "La 4f": {"electrons_per_atom": 0.1, "centre_eV": -1.48, "lower_mark_eV": -4.5, "upper_mark_eV": -0.2}, "Al 3p": {"electrons_per_atom": 2.1, "centre_eV": -1.98, "lower_mark_eV": -6.8, "upper_mark_eV": -0.4}, "Si 3p": {"electrons_per_atom": 2.9, "centre_eV": -2.48, "lower_mark_eV": -5.5, "upper_mark_eV": -1.1}}, "states_at_the_fermi_level_per_eV_per_atom": 0.55, "mean_states_per_eV_per_atom_in_ranges_from_the_fermi_level": {"−1.5 to 0 eV": 0.67, "−0.3 to 0 eV": 0.62, "0 to 0.3 eV": 0.57, "0 to 1.5 eV": 0.75}, "shares_at_the_fermi_level_percent": {"La 5d": 65, "Si 3p": 12, "Al 3p": 8, "La 4f": 7, "the rest": 9}, "states_at_the_fermi_level_per_eV_per_atom_of_its_element": {"La 5d": 0.71, "La 4f": 0.072, "Al 3p": 0.35, "Si 3p": 0.17}}, "ground_state": {"method": "r²SCAN", "program": "our DFT code", "energy_above_hull_meV_per_atom": 17, "magnetic_order": "ferrimagnetic", "kind_of_order_is_decided_in_this_method": false}, "notes_on_the_results": {"notes": ["Within 1.5 eV of the Fermi level the density of states, per eV and atom and averaged over about 0.1 eV, is highest (1.17) at the upper end of that range. Within 1.5 eV of the Fermi level it is lowest (0.40) at −0.95 eV."]}, "run_times": {"this_property": ["Our DFT code, r²SCAN single point with density of states (8 atoms, 216 k-points, 1,344-point k-mesh for the density of states, spin-polarised): 81 s on 16 vCPUs (AMD EPYC)."]}}